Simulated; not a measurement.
{"formula": "ErAgTe2", "space_group": "P-42_1m", "property": "dielectric response", "method": {"name": "r²SCAN perturbation theory for the field, and r²SCAN+rVV10 finite displacements for the vibrations, at 0 K", "program": "our DFT code", "known_error": "In our tests against measurements, in r²SCAN, electronic permittivities over 5, in transition metals' compounds, were typically 16% too high (12 crystals), and static ones under 20 in those compounds were 13% off (10, mostly measured at room temperature), but no tested crystal had 4f in the core without being an oxide."}, "notes": ["In our tests on crystals that have gaps under 1.5 eV and no Pb or Bi, the electronic permittivity was up to 40% off.", "The indices and the reflectance, at normal incidence, hold well below the gap and above the vibrations, and the polarisability is by Clausius and Mossotti's relation. A single permittivity is a mean over directions, and the single index and the reflectance follow from the mean electronic permittivity. The principal indices are listed lowest first, and the birefringence is their spread.", "Tensors have x along a and y in the plane of a and b, and a Born tensor is that of the atom at its site's listed position, with a row for each direction of the field.", "The listed frequencies are harmonic, at Γ and transverse, with each degenerate set given once. Stability away from Γ wasn't calculated.", "The static permittivity is for a cell that keeps its shape, so it leaves out any part from a piezoelectric strain.", "The values leave out spin–orbit coupling.", "The remaining notes are on the crystal's structure and ground state.", "Only estimates put some other structures of this formula higher, so one may still be lower. They rest partly on a stored DFT result in VASP's r²SCAN+rVV10, shifted by a fit to the scale of our DFT code's r²SCAN+rVV10, and partly on a structure that a learned potential relaxed, and DFT didn't.", "Er is calculated as trivalent, with its 4f electrons held in the core, so their moment and levels are left out. Its PAW file is pslibrary's, regenerated with an added f projector that was set by agreement with VASP.", "r²SCAN+rVV10 puts Cu's and Ag's filled d levels too high, so such a compound's gap is typically 0.6 to 1.1 eV too narrow, and can close.", "The ground state's values with spin–orbit coupling are our DFT code's without it, plus the changes that VASP finds in r²SCAN, since our DFT code can't add it with our PAW files that hold 4f electrons in the core."], "caution": "Some of these results are doubtful; see the notes after them.", "values": {"static_permittivity": 17.6, "electronic_permittivity": 9.89, "ionic_permittivity": 7.68, "refractive_index": 3.14, "principal_refractive_indices": [3.055, 3.188, 3.188], "birefringence": 0.134, "reflectance_below_the_gap": 0.268, "electronic_polarisability_Å3_per_formula_unit": 20.4, "static_permittivity_tensor": [[18.0, 0, 0], [0, 18.0, 0], [0, 0, 16.7]], "electronic_permittivity_tensor": [[10.2, 0, 0], [0, 10.2, 0], [0, 0, 9.33]], "born_charges_e": [{"site": "Ag", "mean": 0.99, "tensor": [[1.11, 0.09, 0], [-0.09, 1.11, 0], [0, 0, 0.75]]}, {"site": "Er", "mean": 4.32, "tensor": [[4.22, -0.29, 0], [-0.29, 4.22, 0], [0, 0, 4.52]]}, {"site": "Te", "mean": -2.66, "tensor": [[-2.67, -0.95, -0.1], [-0.95, -2.67, -0.1], [0.02, 0.02, -2.64]]}], "infrared_active_frequencies_cm-1": [39, 69, 77, 103, 114, 117, 128, 144, 154], "permittivity_that_each_adds": [0.87, 0.04, 0.03, 0.01, 2.68, 2.36, 0.03, 1.6, 0.06], "other_optical_frequencies_cm-1": [41, 56, 87, 114, 130, 133], "highest_polar_longitudinal_frequency_cm-1": 168}, "structure": {"cell": {"a": 7.056, "c": 4.588}, "sites": [["Ag", "2a", 0, 0, 0], ["Er", "2c", 0, 0.5, 0.1968], ["Te", "4e", 0.2026, 0.7026, 0.7096]], "relaxed_in": "r²SCAN+rVV10", "starting_structure": "a calculated one from the Materials Project"}, "ground_state": {"method": "r²SCAN+rVV10", "program": "our DFT code", "energy_above_hull_meV_per_atom": 0, "magnetic_order_without_4f_moments": "none"}, "notes_on_the_results": {"notes": ["The least direct gap is only 1.09 eV in r²SCAN+rVV10, whose gaps are usually too narrow, so the electronic permittivity and the figures that grow with it may be too large. In our tests r²SCAN's ε∞ was 7% above measurement in GaAs, but 29% in Cu₂O, whose band edge has d states.", "Of the 7.68 that the ions add to the mean permittivity, 2.68 comes from the vibration at 114 cm⁻¹ (kinetic energy 53% Te, 36% Ag and 12% Er), 2.36 from that at 117 cm⁻¹ (50% Te and 46% Er) and 1.60 from that at 144 cm⁻¹ (69% Te and 27% Er). The lowest vibration that adds 0.1 or more is at 39 cm⁻¹ (42% Ag, 29% Er and 29% Te), and adds 0.87. The polar vibrations' mean frequency, weighted by what each adds and taken over inverse squares, is 85 cm⁻¹.", "The lowest optical vibration's kinetic energy is 42% Ag, 29% Er and 29% Te, and the highest one's 97% Te."]}, "run_times": {"this_property": ["Our DFT code, r²SCAN+rVV10 finite-difference Γ-point phonons with their ground state (8 atoms, 175 k-points): 2.9 min on 16 vCPUs (AMD EPYC).", "Our DFT code, r²SCAN DFPT permittivity and Born charges with their ground state (8 atoms, 175 k-points, 1,400-point k-mesh for the field's response in a reduced basis): 2.1 min on 16 vCPUs (AMD EPYC).", "Together these used 79 vCPU-minutes."]}}